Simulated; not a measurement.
{"formula": "YAg6Zn6", "space_group": "Immm", "property": "orbital make-up of the electronic states", "method": {"name": "r²SCAN, with Löwdin's projections of the states", "program": "our DFT code", "known_error": "In our tests on 61 crystals, our DFT code and VASP agreed within 0.05 eV on a centre and 1 point on a share nine times in ten, but another choice of orbitals often changes a share by 10 to 60% of itself, and typically moves a centre by 0.1 eV, or by 0.3 for an early metal's d and 0.7 for a metal's p."}, "notes": ["Our DFT code projects the states on free atoms' orbitals, made orthogonal by Löwdin's method, and our own script averages over energy, so counts and shares are approximate.", "A shell's centre is the mean energy of the middle 80% of its filled states, over all its element's atoms, and its marks are the means around their 10% and 90% points. Its count includes its share of the bonds, so a formally empty shell has one too.", "In our tests against measurement (in arXiv:1505.05245 and arXiv:2007.11150), r²SCAN put the d states of Zn and Cd 1.6 to 3.2 eV too high.", "Energies are from the Fermi level, and states are counted down to −12 eV, or −17 for Y 4d and Zn 3d. A shell may have gaps between its marks, so its centre is a mean and needn't be a level. Weight in a distant band can pull a mark far out, and the centre too.", "Densities of states are of both spins, and are converged to about 5%, except beside narrow peaks and in dips. Those at the Fermi level are averaged over about 0.1 eV, so beside a steep edge they take in its tail.", "The d shell of Y is wide enough to take in part of the neighbours' states, so its weight in the filled states and at the Fermi level can be too high."], "caution": "Some of these results are doubtful; see the notes after them.", "values": {"filled_shells": {"Y 4d": {"electrons_per_atom": 2.5, "centre_eV": -2.29, "lower_mark_eV": -6.6, "upper_mark_eV": -0.2}, "Ag 4d": {"electrons_per_atom": 9.8, "centre_eV": -5.17, "lower_mark_eV": -6.4, "upper_mark_eV": -4.1}, "Zn 3d": {"electrons_per_atom": 10.0, "centre_eV": -7.72, "lower_mark_eV": -8.2, "upper_mark_eV": -7.0}}, "states_at_the_fermi_level_per_eV_per_atom": 0.35, "mean_states_per_eV_per_atom_in_ranges_from_the_fermi_level": {"−1.5 to 0 eV": 0.32, "−0.3 to 0 eV": 0.37, "0 to 0.3 eV": 0.33, "0 to 1.5 eV": 0.28}, "shares_at_the_fermi_level_percent": {"Y 4d": 27, "Ag 4d": 6, "Zn 3d": 1, "the rest": 66}, "states_at_the_fermi_level_per_eV_per_atom_of_its_element": {"Y 4d": 1.23, "Ag 4d": 0.048, "Zn 3d": 0.007}}, "structure": {"cell": {"a": 5.103, "b": 9.136, "c": 9.234}, "sites": [["Y", "2a", 0, 0, 0], ["Ag", "4g", 0, 0.3486, 0], ["Ag", "4h", 0, 0.3023, 0.5], ["Ag", "4i", 0, 0, 0.3477], ["Zn", "4j", 0.5, 0, 0.2263], ["Zn", "8k", 0.25, 0.25, 0.25]], "relaxed_in": "r²SCAN", "starting_structure": "a calculated one from the Open Quantum Materials Database"}, "ground_state": {"method": "r²SCAN", "program": "our DFT code", "energy_above_hull_meV_per_atom": 4, "magnetic_order": "none"}, "notes_on_the_results": {"notes": ["Within 1.5 eV of the Fermi level the density of states, per eV and atom and averaged over about 0.1 eV, is highest (0.38) at +0.50 eV. Within 1.5 eV of the Fermi level it is lowest (0.13) at +1.30 eV.", "The rest of the states lies in shells that aren't named, such as most elements' outer s, or in no orbital, as between the atoms. At the Fermi level it is so large that the named shells are a poor description. Most metals' empty p shells aren't projected on, so their neighbours' counts and shares take in part of that weight."]}, "run_times": {"this_property": ["Our DFT code, r²SCAN single point with density of states (13 atoms, 8×8×8 k-mesh, 15×15×15 k-mesh for the density of states): 1.8 min on 16 vCPUs (Intel Xeon)."]}}